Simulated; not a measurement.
{"formula": "VNi3Pt12", "space_group": "P4/mmm", "property": "magnetic ground state among collinear orders", "method": {"name": "r²SCAN", "program": "dft", "known_error": "On metals of V to Ni other than oxides and halides in our tests, it told rightly whether a magnet has a net moment or is an antiferromagnet in 82 of 96, made strong magnets' net moments 14% too large on average, and gave moments to 13 of 22 that have no magnetic order. Its competing phases and elements may have used any of our builds. Put on one zero, their energies agreed within 0.13 meV per atom in nine of ten, but about one magnetic run in fifty ended in another state."}, "notes": ["The moments are spins alone, and a site's is that within a sphere whose radius is about 0.4 of its atom's shortest bond.", "A label such as Ni1 counts that element's sites, in the structure's order.", "The values with spin–orbit coupling rest on a further run, with no atom moved and the spins started along c. All the others leave it out.", "Plain r²SCAN's moments in the antiferromagnetic metals that we tested were about right where the measured ones are large, but 1 to 2 μB too high where those are about 2 μB or less. Plain r²SCAN also gives moments, small or large, to many metals that have no magnetic order."], "caution": "Some of these results are doubtful; see the notes after them.", "structure": {"cell": {"a": 3.864, "c": 15.42}, "sites": [["V", "1a", 0, 0, 0], ["Ni", "1b", 0, 0, 0.5], ["Ni", "2g", 0, 0, 0.2523], ["Pt", "1c", 0.5, 0.5, 0], ["Pt", "1d", 0.5, 0.5, 0.5], ["Pt", "2h", 0.5, 0.5, 0.2507], ["Pt", "4i", 0, 0.5, 0.125], ["Pt", "4i", 0, 0.5, 0.3758]], "relaxed_in": "r²SCAN", "starting_structure": "a calculated one from the Alexandria database"}, "values": {"magnetic_order": "antiferromagnetic", "kind_of_order_is_decided_in_this_method": true, "net_moment_μB_per_formula_unit": 0.0, "site_moments_μB": {"V": [1.46, -1.46], "Ni1": [1.1, -1.1], "Ni2": [1.02, -1.02]}, "with_spin_orbit": {"sizes_of_spin_moments_μB": {"V": 1.44, "Ni": 1.02}}, "without_it_on_the_same_k_points": {"sizes_of_spin_moments_μB": {"V": 1.45, "Ni": 1.05}}, "list_of_orders": [{"order": "the ground state's order (spins opposed in all of the Ni1–Ni2 pairs at 3.80 Å, all of the V–V pairs at 3.86 Å and none of the Ni2–V pairs at 3.91 Å)", "energy_meV_per_magnetic_atom": -25}, {"order": "Ni opposed to V (spins opposed in none of the Ni1–Ni2 pairs at 3.80 Å, none of the V–V pairs at 3.86 Å and all of the Ni2–V pairs at 3.91 Å)", "energy_meV_per_magnetic_atom": -5.2}, {"order": "spins opposed in all of the Ni1–Ni2 pairs at 3.80 Å, all of the V–V pairs at 3.86 Å and all of the Ni2–V pairs at 3.91 Å (1.1 μB on V)", "energy_meV_per_magnetic_atom": -3.7}, {"order": "parallel spins", "energy_meV_per_magnetic_atom": 0}]}, "ground_state": {"method": "r²SCAN", "program": "dft", "energy_above_hull_meV_per_atom": 15}, "notes_on_the_results": {"notes": ["By their coarse meshes of k-points, the list's energies can be several meV off.", "Spins are opposed in all of the Ni1–Ni2 pairs at 3.82 Å and in all of the Ni1–Ni1 pairs at 3.86 Å.", "This is the lowest state found from 14 collinear starts. The list's distances and energies, per V or Ni atom, are from rougher runs with fewer k-points, on the structure relaxed from parallel spins. With the two compared states relaxed and with the full k-points, this state lies 30 meV per V or Ni atom below parallel spins. The list leaves out further states, from +1.7 up."]}}